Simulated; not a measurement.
{"fragment": "cyclo[CH(SiCl)CHCHCHCH]", "formula": "SiC5H5Cl", "face": "CoSi₂(110)", "about": "Part of a network of reactions for the thermal atomic layer deposition of CoSi2 on itself. The slab was cut from the crystal at rev-vdW-DF2's lattice (a = 5.349 Å), and is 7.6 Å thick, with its lowest 60% of atoms held and Co and Si outermost. In rev-vdW-DF2 its surface energy is 16% above that of the lowest face that was tried, (111), at chemical potentials midway between those of the film's equilibria with its two neighbouring solids. In rev-vdW-DF2's tests of this slab with Cl, CO and an adatom, a finer k-mesh than the energies' moved an energy of adsorption by up to 0.03 eV (1.8%), a wider cell (where the site was the same) by 0.02 eV (1.3%), and more held layers by 0.03 eV (1.8%), where the percentages are of those energies' mean size.", "method": "Plane-wave PAW DFT. rev-vdW-DF2 made the structures and vibrations, from starts that learned potentials proposed, and r²SCAN+rVV10, optB88-vdW and RPBE are single points on those structures. optB88-vdW is close kin to rev-vdW-DF2, so their agreement shows little, and RPBE has no dispersion, so it binds large fragments too weakly. A star marks what is adsorbed. Each fragment is alone in its cell on a clean face, where a film that grows is crowded and rough. Energies are electronic, with no zero-point energy unless they say so. The slab is Co30Si60, with its lowest 54 atoms held, in a cell of 1.21 nm² by 25 Å, with a dipole correction. Its k-mesh is 2×2 shifted for structures and 3×3 shifted for energies, which are extrapolated from a Gaussian smearing of 0.2 eV. Each energy had a search for lower electronic states. rev-vdW-DF2's also tested for a magnet, and the other methods have spin only where it found one. Free molecules and solids were relaxed in rev-vdW-DF2 too, in cells and meshes of their own, and each method has one cutoff for them and the slab. Atoms count as bonded within 1.22 times the sum of their covalent radii plus 0.1 Å, and hollows of different stacking aren't told apart. Wavenumbers are with the slab held still, so by the reduced mass the stretch of a bond to one of its atoms is too low, by up to about half where that atom is much the lighter.", "search": "The learned potential PET-MAD relaxed 112 starts, which were made by docking it at random sites. It then tried 96 changes to the lowest. Another learned potential relaxed 144 more starts. DFT relaxed 5 of the proposed structures.", "known_errors": ["Against 9 binding energies of H, O and small molecules on Ru, Rh and Ir, derived from measurements, the mean absolute error was 0.33 eV (29% of the mean size) in rev-vdW-DF2, 0.49 (43%) in r²SCAN+rVV10, 0.33 (29%) in optB88-vdW and 0.29 (25%) in RPBE. In rev-vdW-DF2, all of them were too strong. RPBE's error is mostly that of NH₃ and two alkanes, which it binds too weakly or not at all. In rev-vdW-DF2, 7 differences between them of over 0.2 eV (0.61 on average) were 25% off, and 100% had the right sign. So rev-vdW-DF2 missed our pass mark (0.2 eV and 25%, with differences under 50% off and 85% right in sign). Trends between faces are barely tested. No measured case had a halogen, a precursor or a large ligand, or was on Mo or a compound.", "A random 75 early fragments were searched again, about three times as hard and from another seed. In rev-vdW-DF2 that found a state over 0.1 eV lower (3% of a mean formation energy) in 6 of them, by at most 0.8 eV. The larger ones among them had had about 50 to 65 starts on PET-MAD, where later ones have 112."], "first_starts_that_became_something_else_on_PET-MAD": {"[Cl][Si]1[CH]2[CH][CH][CH][CH]21*": 17, "cyclo[CH(Si)CHCHCHCH]* + Cl*": 1, "cyclo[CCHCH(SiCl)CHCH]* + H*": 1, "cyclo[CCCH(SiCl)CHCH]* + 2 H*": 1}, "formation_energy_eV": {"reaction": "HCl(g) + SiH4(g) + 5 CH4(g) → cyclo[CH(SiCl)CHCHCHCH]* + 10 H2(g)", "rev-vdW-DF2": 3.48, "r²SCAN+rVV10": 3.95, "optB88-vdW": 3.57, "RPBE": 5.69, "range": "2.21 eV, 53% of their mean size (0.47 eV without RPBE)", "signs": "agree"}, "in_rev-vdW-DF2": {"bonded": "Si to 1 Co and 2 Si; C to 1 Si (×2); C to 1 Co (×2)", "bonds_to_the_slab_Å": {"Si2–Co(s)": [2.21], "Si2–Si(s)": [2.36, 2.89], "C5–Si(s)": [1.98], "C7–Co(s)": [2.1], "C9–Co(s)": [2.1], "C11–Si(s)": [1.99]}, "own_bonds_Å": {"Cl1–Si2": 2.09, "Si2–C3": 1.9, "C3–C5": 1.56, "C5–C7": 1.52, "C7–C9": 1.41, "C3–C11": 1.55, "C9–C11": 1.51}, "bader_charge_e": -1.06, "bader_charges_e": {"Cl1": -0.74, "Si2": 1.45, "C3": -0.64, "C5": -0.54, "C7": -0.13, "C9": -0.13, "C11": -0.53}, "work_function_eV": {"clean": 5.09, "with_it": 4.67}, "d_band_centre_of_the_bonded_atoms_when_clean_eV": -1.17, "largest_move_of_a_slab_atom_Å": 0.34, "poses_and_their_eV_above_it_on_the_structures_mesh": [["Si to 1 Co and 2 Si; C to 1 Si (×2); C to 1 Co (×2)", 0.0], ["Si to 1 Co and 2 Si; C to 1 Si (×2); C to 1 Co (×2)", 0.04], ["Si to 1 Co and 1 Si; C to 1 Si (×2)", 0.08], ["Si to 2 Si; C to 1 Si (×2)", 0.15]], "structure_Å": "Cl1 0.00 0.00 3.49; Si2 0.82 0.69 1.69; C3 2.42 1.56 2.20; H4 2.34 1.54 3.31; C5 2.78 3.03 1.87; H6 2.24 3.73 2.55; C7 4.28 3.03 2.06; H8 4.82 3.88 2.49; C9 4.80 1.72 2.07; H10 5.76 1.47 2.51; C11 3.69 0.71 1.90; H12 3.76 -0.16 2.58; Co(s) -0.59 0.64 -0.03; Si(s) -0.02 2.79 -0.11; Si(s) 1.34 -0.90 0.02; Si(s) 2.70 3.77 0.04; Co(s) 4.79 2.45 0.11; Si(s) 4.02 0.06 0.05"}, "run_times": ["a search for a fragment's poses with the learned potential PET-MAD (102 atoms): 769 s on 16 vCPUs (Intel Xeon).", "relaxations with a learned potential, and not DFT (102 atoms): 25 s on one shared H100.", "rev-vdW-DF2 relaxation of a slab, 6 runs (90 to 102 atoms): 25 to 323 s each on 16 vCPUs (AMD EPYC, Intel Xeon).", "rev-vdW-DF2 single point on a slab, with a search for lower electronic states, 4 runs (90 to 102 atoms): 59 to 725 s each on 16 vCPUs (AMD EPYC, Intel Xeon).", "r²SCAN+rVV10 single point on a slab, with a search for lower electronic states, 2 runs (90 to 102 atoms): 132 to 190 s each on 16 vCPUs (AMD EPYC).", "optB88-vdW single point on a slab, with a search for lower electronic states, 2 runs (90 to 102 atoms): 119 to 154 s each on 16 vCPUs (Intel Xeon).", "RPBE single point on a slab, with a search for lower electronic states, 2 runs (90 to 102 atoms): 38 to 58 s each on 16 vCPUs (AMD EPYC).", "rev-vdW-DF2 force constants of an adsorbate by finite differences in the DFT code, 2 runs (102 atoms): 849 to 1,715 s each on 16 vCPUs (AMD EPYC, Intel Xeon)."]}